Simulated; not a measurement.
{"formula": "P15H", "space_group": "P-1", "property": "refractive index and optical absorption", "method": {"name": "r²SCAN+rVV10 by independent particles, moved to HSE06's gap, without excitons, local fields, phonons or spin–orbit coupling", "program": "dft", "known_error": "In our tests on 54 crystals with direct gaps over 1.2 eV, it missed the refractive index measured below the gap by 3% on average, while Abbe numbers were about a quarter too high, and absorption near the edge was often only half the measured."}, "notes": ["Local fields would lower the index and the absorption most for light polarised perpendicular to its chains.", "The onsets share the error of HSE06's gap. In our tests on 150 semiconductors to which it gave 1 to 4 eV, HSE06 missed the measured gap by 0.3 eV on average, and was up to about 1 eV too narrow in ionic ones.", "Coordinates of k are in the reciprocal axes of the conventional cell.", "The remaining notes are on the crystal's structure and ground state.", "The gap in r²SCAN+rVV10 is typically 20 to 30% too narrow, by our tests."], "values": {"refractive_index_at_long_wavelengths": 2.93, "electronic_permittivity": 8.6, "refractive_index_at_589_nm": 3.24, "refractive_index_at_589_nm_by_polarisation": {"at 37° from a": 3.05, "at 29° from c": 3.17, "at 46° from b": 3.48}, "birefringence_at_long_wavelengths": 0.317, "birefringence_at_589_nm": 0.427, "abbe_number": null, "onset_of_direct_absorption_at_1_per_μm_eV": 2.55, "onset_above_band_gap_eV": 0.43, "onset_of_direct_absorption_at_10_per_μm_eV": 2.82, "direct_absorption_at_589_nm_per_μm": 0, "efficiency_of_an_ideal_solar_cell_0.5_μm_thick_by_direct_absorption_percent": 9.9}, "structure": {"cell": {"a": 7.032, "b": 9.065, "c": 11.281, "alpha": 100.23, "beta": 99.96, "gamma": 106.58}, "sites": [["P", "2i", 0.0099, 0.3248, 0.4031], ["P", "2i", 0.0487, 0.5043, 0.8508], ["P", "2i", 0.0343, 0.9303, 0.656], ["P", "2i", 0.0893, 0.7235, 0.2877], ["P", "2i", 0.1145, 0.9567, 0.8579], ["P", "2i", 0.2277, 0.6344, 0.7396], ["P", "2i", 0.2261, 0.4153, 0.1516], ["P", "2i", 0.2559, 0.7996, 0.1489], ["P", "2i", 0.2995, 0.4279, 0.3548], ["P", "2i", 0.325, 0.0085, 0.5987], ["P", "2i", 0.3287, 0.6769, 0.4296], ["P", "2i", 0.3773, 0.868, 0.8706], ["P", "2i", 0.396, 0.2666, 0.644], ["P", "2i", 0.4598, 0.65, 0.1531], ["P", "2i", 0.4456, 0.0375, 0.2592], ["H", "2i", 0.2275, 0.1222, 0.8924]], "relaxed_in": "r²SCAN+rVV10", "starting_structure": "a guess, made by putting other elements into another crystal's structure, and relaxing or resizing it with learned potentials"}, "ground_state": {"method": "r²SCAN+rVV10", "program": "dft", "energy_above_hull_meV_per_atom": 0, "magnetic_order": "none"}, "notes_on_the_results": {"notes": ["Every transition is moved up by 0.50 eV, which makes the least direct gap 2.38 eV, as in HSE06. The band gap in HSE06 is 2.12 eV, and without phonons nothing is absorbed between the two.", "The transition across r²SCAN+rVV10's least direct gap, at a point near k = (0, 0.06, −0.35), is weak: its Kane energy 2|p|²/m is 0.02 eV, as a mean over polarisations. The first transition at that point whose mean Kane energy is 1 eV or more lies 0.85 eV higher.", "Some polarisation reaches 1 per μm at 2.51 eV, and at 2.62 eV all of them do, a spread of 0.11 eV. The first polarisation lies at 48° from b and the last at 29° from a, 82° apart.", "Up to 9 eV, the mean ε₂, smoothed by 0.1 eV, has a peak of 17 at 5.6 eV.", "The mean index rises by 0.3889 from 656 to 486 nm, for an Abbe number of 5.8, which doesn't count, since the crystal absorbs at or near those wavelengths.", "Sunlight (AM1.5G) offers 12.0 mA/cm² above the band gap of 2.12 eV, of which a film 500 nm thick on a mirror, with no reflection at its front, absorbs 6.0 by direct transitions. With only the radiative loss of a perfect absorber with that gap, a film's efficiency would be 9.9%."]}, "run_times": {"this_property": ["HSE06 single point with band energies (32 atoms, 18 k-points, bands at 8 k-points): 66 s on 32 vCPUs (Intel Xeon).", "r²SCAN+rVV10 single point with independent-particle optics (32 atoms, 36 k-points, 202 bands, k·p interpolation between the k-points): 77 s on 16 vCPUs (Intel Xeon).", "r²SCAN+rVV10 single point with independent-particle optics (32 atoms, 36 k-points, 1 k-point for the optics, 52 empty bands): 34 s on 16 vCPUs (Intel Xeon).", "Together these used 65 vCPU-minutes."]}}